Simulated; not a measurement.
{"formula": "MgNiF4", "space_group": "Cmmm", "property": "orbital make-up of the electronic states", "method": {"name": "r²SCAN+U (U = 2.4 eV on Ni), with Löwdin's projections of the states", "program": "our DFT code", "known_error": "In our tests on eleven compounds of Cr to Ni, VASP's U, which acts on other orbitals than our DFT code's, gave the d states 1 to 9 points more of the valence edge, in one made the lowest empty state another band's, and moved the d states' centre up by up to 0.4 eV and the anion's p down by up to 0.6 in the five where those were compared, while another choice of orbitals often changes a share by 10 to 60% of itself."}, "notes": ["Our DFT code projects the states on free atoms' orbitals, made orthogonal by Löwdin's method, and our own script averages over energy, so counts and shares are approximate.", "A shell's centre is the mean energy of the middle 80% of its filled states, over all its element's atoms, and its marks are the means around their 10% and 90% points. Its count includes its share of the bonds, so a formally empty shell has one too.", "What a shell has below the lowest energy that is counted, as in the 2s bands of N, O and F, is left out, so its count can be short.", "Energies are from the valence-band top, and states are counted down to −12 eV. A shell may have gaps between its marks, so its centre is a mean and needn't be a level. Weight in a distant band can pull a mark far out, and the centre too.", "The U lowers the filled states of the shell that it acts on and raises the empty ones, so these figures depend on its size.", "The shares of the highest filled and the lowest empty state are means over any states that are degenerate with them. Those within 0.3 eV can differ, since a flatter band nearby can outweigh that state.", "The rest of the states lies in shells that aren't named, such as most elements' outer s, or in no orbital, as between the atoms. Most metals' empty p shells aren't projected on, so their neighbours' counts and shares take in part of that weight.", "The remaining notes are on the crystal's structure and ground state.", "In our tests on five chlorides and bromides, the gap in r²SCAN with a U was up to 1.5 eV too narrow. We have tested no fluoride, whose gap may be several eV too narrow.", "r²SCAN+U can choose the wrong magnetic order, or give one to a crystal that really has none."], "values": {"filled_shells": {"Ni 3d": {"electrons_per_atom": 8.1, "centre_eV": -1.52, "lower_mark_eV": -4.7, "upper_mark_eV": -0.3}, "F 2p": {"electrons_per_atom": 5.8, "centre_eV": -3.06, "lower_mark_eV": -4.8, "upper_mark_eV": -1.3}}, "shares_within_0.3_eV_of_the_valence_band_top_percent": {"Ni 3d": 72, "F 2p": 27}, "shares_within_0.3_eV_of_the_conduction_band_bottom_percent": {"Ni 3d": 90, "F 2p": 8, "the rest": 2}, "shares_of_the_highest_filled_state_percent": {"Ni 3d": 74, "F 2p": 26}, "shares_of_the_lowest_empty_state_percent": {"Ni 3d": 89, "F 2p": 6, "the rest": 5}}, "structure": {"cell": {"a": 6.551, "b": 6.583, "c": 3.063}, "sites": [["Mg", "2a", 0, 0, 0], ["Ni", "2c", 0.5, 0, 0.5], ["F", "4h", 0.1947, 0, 0.5], ["F", "4i", 0, 0.301, 0]], "relaxed_in": "r²SCAN+U (U = 2.4 eV on Ni)", "starting_structure": "a calculated one from the Open Quantum Materials Database"}, "ground_state": {"method": "r²SCAN+U", "program": "our DFT code", "energy_above_hull_meV_per_atom": 2, "magnetic_order": "antiferromagnetic"}, "run_times": {"this_property": ["Our DFT code, r²SCAN+U single point with density of states (12 atoms, 144 k-points, 1,296-point k-mesh for the density of states, spin-polarised): 24 s on 16 vCPUs (AMD EPYC)."]}}